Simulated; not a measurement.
{"formula": "Pd4Cu3Ag", "space_group": "P4/mmm", "property": "Bader charges", "method": {"name": "r²SCAN, with Bader's analysis of the density", "program": "our DFT code", "known_error": "In our tests on over 100 crystals, our DFT code's and VASP's mean charges of an element differed by 0.01 e in the median, and by about 0.3 e at most, in perchlorates, where our DFT code's match a calculation with all the electrons."}, "notes": ["A Bader charge is not an oxidation state: in a salt it's usually smaller, and in an alloy it also counts how the atoms share the space.", "Our own script averages the atoms' charges, and gives any maximum of the density on a bond between two like atoms of a non-metal or metalloid to those atoms.", "Electrons between the atoms, as in an electride, count as an atom's unless the density has a maximum there."], "caution": "The crystal's structure or ground state is in some doubt; see the notes after the results.", "values": {"mean_charges_e": {"Pd": -0.22, "Cu": 0.26, "Ag": 0.1}, "mean_basin_volumes_Å3": {"Pd": 15.9, "Cu": 11.2, "Ag": 14.9}}, "structure": {"cell": {"a": 4.209, "c": 6.327}, "sites": [["Pd", "4i", 0, 0.5, 0.2347], ["Cu", "1a", 0, 0, 0], ["Cu", "1b", 0, 0, 0.5], ["Cu", "1c", 0.5, 0.5, 0], ["Ag", "1d", 0.5, 0.5, 0.5]], "relaxed_in": "r²SCAN", "starting_structure": "a calculated one from the Alexandria database"}, "ground_state": {"method": "r²SCAN", "program": "our DFT code", "energy_above_hull_meV_per_atom": 41, "magnetic_order": "none"}, "notes_on_the_results": {"notes": ["The remaining notes are on the crystal's structure and ground state.", "The crystal's relaxation began in space group Pmma with 16 atoms in the primitive cell, and ended within 0.03 Å of the higher symmetry of space group P4/mmm.", "Started from a learned potential's guess instead, DFT relaxes the crystal into another form, with space group P4/mmm and 13.98 Å³ per atom, which is 4 meV per atom lower."]}, "run_times": {"this_property": ["Our DFT code, r²SCAN single point with Bader charges (8 atoms, 810 k-points): 34 s on 4 vCPUs (Intel Xeon)."]}}